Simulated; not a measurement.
{"formula": "MgInGaTe4", "space_group": "I-4", "property": "lattice thermal conductivity", "of": {"temperature_K": 600}, "method": {"name": "the phonons' Boltzmann equation with three-phonon, four-phonon and isotope scattering, and wave-like tunnelling between branches, on forces from r²SCAN+rVV10", "program": "The DFT code, phono3py 4.13 and FourPhonon 1.3, with our own scripts for the force constants", "known_error": "In our test of r²SCAN near 300 K on 44 crystals that are bonded in three dimensions, it lay typically 13% above single crystals' measured values and 50% above polycrystals', and one in ten was off by a factor of 2."}, "notes": ["In and Ga are ordered here on sites with like surroundings, over which a real sample may mix them at random. The conductivity is the ordered model's. Scattering by disorder is left out, so the disordered alloy's may be several times lower, above all where it mixes unlike masses.", "The conductivity is a mean over directions, for the perfect lattice as it is at 0 K, whether or not that survives to this temperature.", "The force constants were fitted to the forces in 206 randomly displaced supercells, with Born charges found by perturbation theory with r²SCAN.", "The strongest bonds set the cubic forces' share, which says little of a loosely held atom.", "The carriers' medians are weighted by the heat that each mode carries, and that of the free path needn't be the product of the other two. These medians follow whichever modes still carry the heat, so more scattering can raise them.", "Branches are counted from the lowest at each wavevector.", "The phonons' mesh has 1,694 wavevectors, and a listed mode's share of the heat is that of all its equivalent wavevectors together. The modes nearest Γ also stand for the longer waves that the mesh misses, so their shares, and those of the lowest frequencies, depend on the mesh. The four-phonon rates are sampled at random, so the lifetime and share of a mode that is scattered mostly that way can be far off.", "Tunnelling between branches is in the conductivity, and is left out of the shares of the heat and of the medians.", "Wavevectors q are in the reciprocal axes of the conventional cell.", "The values leave out spin–orbit coupling.", "The remaining notes are on the crystal's structure and ground state.", "The gap in r²SCAN+rVV10 is typically 20 to 30% too narrow, by our tests.", "With spin–orbit coupling a gap in r²SCAN+rVV10 is usually too narrow, so it needn't be nearer the real one than the gap without."], "caution": "Some of these results are doubtful; see the notes after them.", "structure": {"cell": {"a": 6.189, "c": 12.177}, "sites": [["Mg", "2a", 0, 0, 0], ["In", "2c", 0, 0.5, 0.25], ["Ga", "2b", 0, 0, 0.5], ["Te", "8g", 0.2128, 0.2621, 0.6313]], "relaxed_in": "r²SCAN+rVV10", "starting_structure": "a calculated one, made by putting other elements into a structure from the Materials Project or the Crystallography Open Database and relaxing it with the learned potential PET-OMat"}, "values": {"conductivity_W_per_m_K": 1.6, "conductivity_by_axis_W_per_m_K": {"a": 1.6, "b": 1.6, "c": 1.6}, "isotopically_pure_conductivity_W_per_m_K": 1.6, "conductivity_in_100_nm_grains_W_per_m_K": 1.1, "frequency_below_which_heat_is_carried_in_100_nm_grains_cm-1": {"50%": 33, "90%": 66}, "percent_of_heat_by_the_lowest_three_branches_in_100_nm_grains": 76, "lattice_thermal_diffusivity_mm2_per_s": 1.3, "isochoric_heat_capacity_MJ_per_m3_K": 1.23, "heat_carriers": {"median_free_path_nm": 33, "median_speed_km_per_s": 1.6, "median_lifetime_ps": 19, "percent_of_heat_capacity_that_carries_half_the_heat": 1.3}, "frequency_below_which_heat_is_carried_cm-1": {"50%": 28, "90%": 61}, "percent_of_heat_by_frequency_cm-1": {"0 to 10": 7, "10 to 20": 21, "20 to 30": 26, "30 to 40": 22, "40 to 50": 8, "50 to 60": 6, "60 to 70": 6, "70 to 80": 2, "over 80": 3}, "percent_of_heat_by_branch": {"1": 33, "2": 29, "3": 21, "4": 3, "5": 3, "6": 4, "7 to 21": 8}, "modes_that_carry_the_most_heat": [{"branch": 3, "at": "q = (1/11, 0, 1/7)", "equivalent_wavevectors": 8, "frequency_cm-1": 20, "speed_km_per_s": 3.1, "lifetime_ps": 31, "percent_of_heat": 2.6}, {"branch": 3, "at": "q = (1/11, 0, 0)", "equivalent_wavevectors": 4, "frequency_cm-1": 14, "speed_km_per_s": 2.9, "lifetime_ps": 56, "percent_of_heat": 2.5}, {"branch": 1, "at": "q = (1/11, 0, 1/7)", "equivalent_wavevectors": 8, "frequency_cm-1": 9, "speed_km_per_s": 1.5, "lifetime_ps": 130, "percent_of_heat": 2.4}, {"branch": 1, "at": "q = (1/11, 0, 0)", "equivalent_wavevectors": 4, "frequency_cm-1": 10, "speed_km_per_s": 2.0, "lifetime_ps": 91, "percent_of_heat": 2.0}, {"branch": 2, "at": "q = (1/11, 0, 1/7)", "equivalent_wavevectors": 8, "frequency_cm-1": 14, "speed_km_per_s": 2.1, "lifetime_ps": 50, "percent_of_heat": 1.9}, {"branch": 2, "at": "q = (1/11, 0, 0)", "equivalent_wavevectors": 4, "frequency_cm-1": 10, "speed_km_per_s": 2.0, "lifetime_ps": 80, "percent_of_heat": 1.8}, {"branch": 3, "at": "q = (1/11, 1/11, 1/7)", "equivalent_wavevectors": 8, "frequency_cm-1": 27, "speed_km_per_s": 3.1, "lifetime_ps": 21, "percent_of_heat": 1.6}, {"branch": 2, "at": "q = (1/11, 1/11, 1/7)", "equivalent_wavevectors": 8, "frequency_cm-1": 13, "speed_km_per_s": 1.8, "lifetime_ps": 58, "percent_of_heat": 1.5}], "heat_capacity_weighted_anharmonic_linewidth_percent_of_frequency": 2.7, "that_linewidth_without_four_phonon_scattering_percent": 1.4, "cubic_forces_at_classical_thermal_displacements_percent_of_harmonic": 28, "four_phonon_percent_of_heat_carrying_phonons_scattering": 15, "tunnelling_percent_of_conductivity": 4}, "ground_state": {"method": "r²SCAN+rVV10", "program": "dft", "energy_above_hull_meV_per_atom": 0, "magnetic_order": "none"}, "notes_on_the_results": {"notes": ["The conductivity would be 19% higher without four-phonon scattering, and unchanged in the relaxation-time approximation.", "Our own correction for the longest sound waves, which phono3py's mesh samples poorly, gives 9% of the conductivity.", "The grains' walls are taken to scatter every phonon. The conductivity in grains includes 0.07 W/(m K) of tunnelling, which was calculated again with the walls' scattering added to the modes' widths.", "Tunnelling isn't calculated again for the mean values without four-phonon scattering and with one isotope of each element, but is held at 0.07 W/(m K).", "By the fitted force constants, the lowest optical mode at Γ is 54 cm⁻¹, moving the atoms mostly perpendicular to c, with 72% of its kinetic energy on Te and 16% on In; and the lowest mode of the waves that double the cell, at q = (1/2, 1/2, 0), is 30 cm⁻¹, with 63% of its kinetic energy on Te and 27% on In. Under 40 cm⁻¹ the fit can be off by tens of cm⁻¹, and can hide a weak instability. A mode can be low because its atoms are heavy, so these shares needn't show which atom is held most loosely.", "A separate calculation of its harmonic spectrum, by frozen waves, found no imaginary mode at its own wavevectors."]}, "run_times": {"this_property": ["Drawing of randomly displaced supercells: 2 s on 4 vCPUs (AMD EPYC).", "r²SCAN+rVV10 single point, 156 runs: from 5 s (28 atoms, 2×2×2 k-mesh) to 24 s (35 atoms, 9 k-points) on 16 vCPUs, summing to 30 min.", "r²SCAN+rVV10 single point, 54 runs (21 atoms): from 14 s to 24 s (both of those: 12 k-points) on 4 vCPUs (AMD EPYC), summing to 17 min.", "r²SCAN DFPT permittivity and Born charges with their ground state (7 atoms, 75 k-points, 7×7×7 k-mesh for the density and further k-points of its own for the field's response): 74 s on 16 vCPUs (AMD EPYC).", "phono3py and FourPhonon, phonon Boltzmann transport with three-phonon scattering and randomly sampled four-phonon processes, after a fit of force constants to given forces (7 atoms, 1,694 three-phonon q-points): 4.6 min on 16 vCPUs (AMD EPYC).", "Together these used 11 vCPU-hours."]}}